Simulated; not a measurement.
{"formula": "Zr2Se3S", "space_group": "Pmn2_1", "property": "Raman spectrum", "method": {"name": "harmonic modes at Γ, from force constants by displacements in r²SCAN+rVV10, and Born charges and Raman tensors by perturbation theory in r²SCAN, with Placzek's formula for a powder's areas at 532 nm and 300 K, off resonance", "program": "The DFT code, with our own scripts for the modes, their symmetries and their areas", "known_error": "In our tests on 40 insulators, half of 110 measured Raman lines were met within 1.4%, and nine in ten within 7%; the line of largest area was the one that is measured strongest in 8 of 10 crystals (whose spectra we took from memory), and no efficiency was set against a measured one."}, "notes": ["Strongest means of largest area. Widths aren't calculated, and a narrow line may stand taller.", "Only a few kinds of bond are examined in naming a mode's motion, so it may also stretch others.", "Polar modes are given at their transverse frequencies, with only the Raman area that is scattered within about 15 cm⁻¹ of those. Their longitudinal and oblique waves scatter at other frequencies, and are left out of the lines, the total and the shares.", "Stability away from Γ wasn't calculated."], "caution": "Some of these results are doubtful; see the notes after them.", "values": {"lines_allowed_by_symmetry": 33, "strongest_line_cm-1": 225, "strongest_line_percent_of_area": 45, "strongest_line_efficiency_1e-9_per_cm_per_sr": 5200, "total_efficiency_1e-9_per_cm_per_sr": 11000, "lines": [{"frequency_cm-1": 20, "symmetry": "A1", "area_percent_of_strongest": null, "kinetic_energy_and_motion": "Se 51%, Zr 42%"}, {"frequency_cm-1": 20, "symmetry": "A2", "area_percent_of_strongest": null, "kinetic_energy_and_motion": "Se 51%, Zr 42%"}, {"frequency_cm-1": 47, "symmetry": "B2", "area_percent_of_strongest": null, "kinetic_energy_and_motion": "Se 51%, Zr 42%"}, {"frequency_cm-1": 63, "symmetry": "A1", "area_percent_of_strongest": 2, "kinetic_energy_and_motion": "Zr 68%, Se 29%"}, {"frequency_cm-1": 63, "symmetry": "B2", "area_percent_of_strongest": "<1", "kinetic_energy_and_motion": "Zr 68%, Se 29%"}, {"frequency_cm-1": 96, "symmetry": "B1", "area_percent_of_strongest": "<1", "kinetic_energy_and_motion": "Zr 88%"}, {"frequency_cm-1": 97, "symmetry": "A2", "area_percent_of_strongest": "<1", "kinetic_energy_and_motion": "Zr 90%"}, {"frequency_cm-1": 117, "symmetry": "B1", "area_percent_of_strongest": 1, "kinetic_energy_and_motion": "Se 52%, Zr 47%; stretches Zr–Se"}, {"frequency_cm-1": 117, "symmetry": "A2", "area_percent_of_strongest": "<1", "kinetic_energy_and_motion": "Se 51%, Zr 49%; stretches Zr–Se"}, {"frequency_cm-1": 121, "symmetry": "A1", "area_percent_of_strongest": 6, "kinetic_energy_and_motion": "Zr 53%, Se 46%; stretches Zr–Se"}, {"frequency_cm-1": 121, "symmetry": "B2", "area_percent_of_strongest": 1, "kinetic_energy_and_motion": "Zr 56%, Se 43%; stretches Zr–Se"}, {"frequency_cm-1": 122, "symmetry": "B1", "area_percent_of_strongest": 2, "kinetic_energy_and_motion": "Se 78%, Zr 21%; stretches Zr–Se"}, {"frequency_cm-1": 122, "symmetry": "A2", "area_percent_of_strongest": 7, "kinetic_energy_and_motion": "Se 84%; stretches Zr–Se"}, {"frequency_cm-1": 141, "symmetry": "A1", "area_percent_of_strongest": "<1", "kinetic_energy_and_motion": "Se 63%, Zr 33%"}, {"frequency_cm-1": 143, "symmetry": "B2", "area_percent_of_strongest": "<1", "kinetic_energy_and_motion": "Se 63%, Zr 32%"}, {"frequency_cm-1": 146, "symmetry": "A2", "area_percent_of_strongest": 11, "kinetic_energy_and_motion": "Se 100%"}, {"frequency_cm-1": 148, "symmetry": "B1", "area_percent_of_strongest": "<1", "kinetic_energy_and_motion": "Se 100%"}, {"frequency_cm-1": 159, "symmetry": "A1", "area_percent_of_strongest": 7, "kinetic_energy_and_motion": "Se 89%"}, {"frequency_cm-1": 159, "symmetry": "B2", "area_percent_of_strongest": "<1", "kinetic_energy_and_motion": "Se 89%; stretches Zr–Se"}, {"frequency_cm-1": 173, "symmetry": "B2", "area_percent_of_strongest": "<1", "kinetic_energy_and_motion": "Se 90%; stretches Zr–Se"}, {"frequency_cm-1": 177, "symmetry": "A1", "area_percent_of_strongest": 7, "kinetic_energy_and_motion": "Se 86%; stretches Zr–Se"}, {"frequency_cm-1": 186, "symmetry": "B2", "area_percent_of_strongest": 2, "kinetic_energy_and_motion": "Se 90%; stretches Zr–Se"}, {"frequency_cm-1": 186, "symmetry": "A1", "area_percent_of_strongest": 42, "kinetic_energy_and_motion": "Se 91%"}, {"frequency_cm-1": 225, "symmetry": "B2", "area_percent_of_strongest": 2, "kinetic_energy_and_motion": "Se 48%, Zr 27%, S 24%; stretches Zr–Se"}, {"frequency_cm-1": 225, "symmetry": "A1", "area_percent_of_strongest": 100, "kinetic_energy_and_motion": "Se 52%, Zr 30%, S 19%; stretches Zr–Se"}, {"frequency_cm-1": 225, "symmetry": "A2", "area_percent_of_strongest": 2, "kinetic_energy_and_motion": "S 90%; stretches Zr–S"}, {"frequency_cm-1": 226, "symmetry": "B1", "area_percent_of_strongest": 14, "kinetic_energy_and_motion": "S 90%; stretches Zr–S"}, {"frequency_cm-1": 258, "symmetry": "A1", "area_percent_of_strongest": 2, "kinetic_energy_and_motion": "Zr 65%, Se 26%; stretches Zr–Se"}, {"frequency_cm-1": 261, "symmetry": "B2", "area_percent_of_strongest": 1, "kinetic_energy_and_motion": "S 80%, Se 15%; stretches Zr–S"}, {"frequency_cm-1": 262, "symmetry": "A1", "area_percent_of_strongest": 5, "kinetic_energy_and_motion": "S 75%; stretches Zr–S"}, {"frequency_cm-1": 267, "symmetry": "B2", "area_percent_of_strongest": "<1", "kinetic_energy_and_motion": "Zr 71%, Se 25%; stretches Zr–Se"}, {"frequency_cm-1": 304, "symmetry": "A1", "area_percent_of_strongest": 4, "kinetic_energy_and_motion": "S 66%, Zr 33%; stretches Zr–S"}, {"frequency_cm-1": 311, "symmetry": "B2", "area_percent_of_strongest": "<1", "kinetic_energy_and_motion": "S 61%, Zr 36%; stretches Zr–S"}], "optical_modes_by_where_symmetry_allows_them": {"Raman": "6A2", "Raman and infrared": "11A1 + 5B1 + 11B2"}, "mean_electronic_permittivity": 9.65}, "structure": {"cell": {"a": 3.762, "b": 6.513, "c": 12.418}, "sites": [["Zr", "2a", 0, 0.0804, 0], ["Zr", "2a", 0, 0.4146, 0.4987], ["Se", "2a", 0, 0.4163, 0.1253], ["Se", "2a", 0, 0.7491, 0.8703], ["Se", "2a", 0, 0.75, 0.3713], ["S", "2a", 0, 0.0837, 0.6108]], "relaxed_in": "r²SCAN+rVV10", "starting_structure": "a calculated one from the Open Quantum Materials Database"}, "ground_state": {"method": "r²SCAN+rVV10", "program": "dft", "energy_above_hull_meV_per_atom": 7, "magnetic_order": "none"}, "notes_on_the_results": {"notes": ["Its lines under 50 cm⁻¹ aren't counted among the strongest, in the shares or in the efficiencies. They lie close to the laser's own line, and their areas go nearly as the inverse square of an unsure frequency. As calculated, and in percent of the strongest line above 50 cm⁻¹, those areas are 4 at 20, 4 at 20 and under 1 at 47 cm⁻¹.", "In the vibration at 225 cm⁻¹, with the largest move of an atom taken as 0.1 Å, the first-order changes of length include +0.01 to +0.02 Å for Zr–S (2.56 to 2.57 Å long) and +0.01 to +0.10 Å for Zr–Se (2.68 to 2.70 Å long).", "For the three strongest lines above 50 cm⁻¹, the sites with at least 15% of the kinetic energy are: Se3 (41%), Zr1 (20%) and S (19%) in the A1 line at 225 cm⁻¹; Se1 (45%) and Se2 (39%) in the A1 line at 186 cm⁻¹; S (90%) in the B1 line at 226 cm⁻¹. An element's sites are numbered in the structure's order.", "With a least direct gap of only 0.86 eV in r²SCAN+rVV10, the Raman strengths are rough, and in our test a gap of 1.2 eV gave ZnO the wrong strongest line. They grow fast as a gap narrows, so any error in the gap shows in them, and a laser of 2.33 eV that is near the real gap, or above it, gives other strengths, by resonance.", "The remaining notes are on the crystal's structure and ground state.", "At its size, the gap in r²SCAN+rVV10 is typically 20 to 40% too narrow, by our tests, and can be under half the real one."]}, "run_times": {"this_property": ["r²SCAN+rVV10 finite-difference Γ-point phonons with their ground state (12 atoms, 80 k-points): 2.1 min on 16 vCPUs (AMD EPYC).", "r²SCAN DFPT permittivity and Born charges with their ground state (12 atoms, 80 k-points, 336-point k-mesh for the density and further k-points of its own for the field's response): 3.0 min on 16 vCPUs (AMD EPYC).", "r²SCAN DFPT Raman tensors and χ⁽²⁾ with their ground state (12 atoms, 48 k-points, 1,020-point k-mesh for the density and further k-points of its own for the field's response): 9.2 min on 16 vCPUs (AMD EPYC).", "Together these used 3.8 vCPU-hours."]}}